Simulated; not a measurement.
{"formula": "Cs4SrU3O12", "space_group": "Im-3m", "property": "refractive index and optical absorption", "method": {"name": "r²SCAN by independent particles, moved to HSE06's gap, without excitons, local fields, phonons or spin–orbit coupling", "program": "dft", "known_error": "In our tests on 54 crystals with direct gaps over 1.2 eV, it missed the refractive index measured below the gap by 3% on average, while Abbe numbers were about a quarter too high, and absorption near the edge was often only half the measured."}, "notes": ["With an empty 5f shell, the real absorption can begin far under HSE06's gap. UO₃'s begins about 1 eV under it (Wei et al., Chem. Sci. 16, 6744, 2025), and uranyl salts absorb from 2.5 eV (Skrodzki et al., Sci. Rep. 8, 11629, 2018), though our HSE06 gives UO₂F₂ a gap of 5.0 eV. If p, d or f levels of uranium form a band edge, spin–orbit coupling mixes them, which can brighten a weak or forbidden transition, though not one that parity forbids. r²SCAN misplaces the f levels of uranium, so the transitions from or to them are unreliable.", "The onsets share the error of HSE06's gap. In our three tests on gaps that end in an empty f level, HSE06 without spin–orbit coupling lay 0 to 1.1 eV above the measured optical gap.", "The remaining notes are on the crystal's structure and ground state.", "Where empty 5f levels set the gap, that in r²SCAN can be far narrower than a hybrid functional's, and we haven't tested it against measurement.", "With spin–orbit coupling a gap in r²SCAN is usually too narrow, so it needn't be nearer the real one than the gap without."], "caution": "Some of these results are doubtful; see the notes after them.", "values": {"refractive_index_at_long_wavelengths": 2.02, "electronic_permittivity": 4.1, "refractive_index_at_589_nm": 2.09, "abbe_number": 21, "onset_of_direct_absorption_at_1_per_μm_eV": 3.77, "onset_above_band_gap_eV": 0.11, "onset_of_direct_absorption_at_10_per_μm_eV": 4.05, "direct_absorption_at_589_nm_per_μm": 0, "efficiency_of_an_ideal_solar_cell_0.5_μm_thick_by_direct_absorption_percent": 0.3}, "structure": {"cell": {"a": 8.902}, "sites": [["Cs", "8c", 0.25, 0.25, 0.25], ["Sr", "2a", 0, 0, 0], ["U", "6b", 0, 0.5, 0.5], ["O", "12d", 0.25, 0, 0.5], ["O", "12e", 0.2835, 0, 0]], "relaxed_in": "r²SCAN", "starting_structure": "a calculated one from the Alexandria database"}, "ground_state": {"method": "r²SCAN", "program": "dft", "energy_above_hull_meV_per_atom": 23, "magnetic_order": "none"}, "notes_on_the_results": {"notes": ["Every transition is moved up by 1.48 eV, which makes the least direct gap 3.66 eV, as in HSE06. That is also its band gap. The calculated cell is nearly 4 copies of a smaller one, whose bands it folds together, so the least direct gap here may be an indirect gap of that smaller cell.", "The transition across r²SCAN's least direct gap, at Γ in this cell's folded zone, is forbidden or nearly so: its Kane energy 2|p|²/m is under 0.01 eV. The first transition at that point whose mean Kane energy is 1 eV or more lies 0.51 eV higher.", "Up to 11 eV, the mean ε₂, smoothed by 0.1 eV, has peaks of 3.3 at 4.5 eV, 3.8 at 6.8 eV, 3.3 at 7.6 eV and 5.2 at 10.6 eV.", "Spin–orbit coupling, which is left out, narrows the band gap by 0.73 eV, and may move the onsets by as much. A solar cell's efficiency could be far from this one."]}, "run_times": {"this_property": ["HSE06 single point with band energies (20 atoms, 3×3×3 k-mesh, bands at 3 k-points): 69 s on 16 vCPUs (Intel Xeon).", "r²SCAN single point with independent-particle optics (20 atoms, 4×4×4 k-mesh, 192 bands, k·p interpolation between the k-points): 37 s on 4 vCPUs (AMD EPYC).", "r²SCAN single point with independent-particle optics (20 atoms, 4×4×4 k-mesh, 1 k-point for the optics, 72 empty bands): 12 s on 4 vCPUs (AMD EPYC).", "Together these used 22 vCPU-minutes."]}}